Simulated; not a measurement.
{"formula": "PtAs2", "space_group": "Pa-3", "property": "sound speeds, the Debye temperature, and rough estimates of the thermal conductivity", "method": {"name": "Christoffel's equation for sound, starting from the crystal as relaxed in r²SCAN", "program": "VASP 6.6.1", "run_in": "r²SCAN", "by_quantity": ["Debye temperature, longitudinal speed of sound, transverse speed of sound: r²SCAN, from the elastic constants"], "in_general": "The elastic constants, from strained cells in the ground state's own method, give the speeds and the Debye temperature. Cahill's model gives the conductivity of a glass, and Slack's formula a rough one for the crystal, with no scattering calculated and the anharmonicity guessed from Poisson's ratio. In our test on 51 measured crystals, with r²SCAN's elastic constants, Slack's was typically off by a factor of 2.6, either way. The ground state's own program gives the stresses. Our own scripts fit the elastic constants to them, and apply the published formulas."}, "values": {"longitudinal_sound_speed_of_a_polycrystal_in_km/s": 5.21, "shear_sound_speed_of_a_polycrystal_in_km/s": 3.08, "Debye_mean_of_the_sound_speeds_in_km/s": 3.39, "highest_sound_speed_in_any_direction_in_km/s": 5.63, "lowest_sound_speed_in_any_direction_in_km/s": 2.77, "acoustic_impedance_of_a_polycrystal_in_MRayl": 55.0, "Debye_temperature_from_the_elastic_constants_in_K": 384, "least_lattice_thermal_conductivity_at_300_K_by_Cahill's_model_in_W/(m_K)": 0.83, "lattice_thermal_conductivity_at_300_K_by_Slack's_formula_in_W/(m_K)": 17.5}, "structure": {"cell": {"a": 6.009}, "sites": [["Pt", "4a", 0, 0, 0], ["As", "8c", 0.3839, 0.3839, 0.3839]], "relaxed_in": "r²SCAN", "starting_structure": "a measured one from the Crystallography Open Database"}, "notes_on_the_results": {"notes": ["Sound, from the elastic constants by VASP's r²SCAN: in a polycrystal 5.21 km/s lengthwise and 3.08 in shear, from a bulk modulus of 153 GPa, a shear modulus of 99.9 GPa and a density of 10.56 g/cm³. Its acoustic impedance is 55.0 MRayl.", "The three waves' speeds in km/s are 5.63, 2.77 and 2.77 along a. Over all directions they range from 2.77 to 5.63.", "Debye temperature: 384 K, from a mean speed of 3.39 km/s, which is over the single crystal's directions and weights the slowest waves most.", "Cahill's model gives 0.83 W/(m K) at 300 K for the conductivity that its lattice would have as a glass, which is roughly the least that it could have.", "Slack's formula gives 18 W/(m K) at 300 K, for 12 atoms in the primitive cell and a Grüneisen parameter of 1.42, which is only guessed from Poisson's ratio, 0.23. No scattering of phonons was calculated."]}, "run_times": {"this_calculation": ["The learned potential PET-OMat, finite-difference Hessian to precondition DFT's relaxation, 2 runs (12 atoms): 13 s each on 4 vCPUs (AMD EPYC).", "VASP, r²SCAN relaxation in a fixed cell for the elastic constants, 2 runs (12 atoms, 250 k-points, 3 steps): 6.3 to 8.0 min each on 32 vCPUs.", "Together these used 7.7 vCPU-hours."]}}